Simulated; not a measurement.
{"formula": "Ba2Zn3GaAl4", "space_group": "P-4m2", "property": "electric field gradients and quadrupole couplings", "method": {"name": "r²SCAN", "program": "dft", "known_error": "In our tests on 74 crystals, 83 quadrupole couplings of various elements lay typically 10% from the measured ones, and within 25% four times in five, though small ones can be far off."}, "notes": ["The gradients are for atoms at rest. Vzz is the tensor's principal value of largest size. A coupling is the size of eQVzz/h, for the isotope's tabulated quadrupole moment Q (Stone, IAEA, INDC(NDS)-0833, 2021). A site's number counts its element's sites in the structure's order."], "caution": "Some of these results are doubtful; see the notes after them.", "values": {"sites": {"Ba": {"Vzz_1e21_V_per_m2": 3.52, "asymmetry": 0.79, "isotope": "137Ba", "quadrupole_coupling_size_MHz": 20.1, "highest_NQR_line_MHz": 11.0}, "Zn1": {"Vzz_1e21_V_per_m2": -4.3, "asymmetry": 0.0, "isotope": "67Zn", "quadrupole_coupling_size_MHz": 12.7, "highest_NQR_line_MHz": 3.81}, "Zn2": {"Vzz_1e21_V_per_m2": -0.39, "asymmetry": 0.02, "isotope": "67Zn", "quadrupole_coupling_size_MHz": 1.16, "highest_NQR_line_MHz": 0.348}, "Ga": {"Vzz_1e21_V_per_m2": -6.12, "asymmetry": 0.0, "isotope": "69Ga", "quadrupole_coupling_size_MHz": 25.3, "highest_NQR_line_MHz": 12.6}, "Al1": {"Vzz_1e21_V_per_m2": -1.81, "asymmetry": 0.0, "Vzz_axis": "along c", "isotope": "27Al", "quadrupole_coupling_size_MHz": 6.42, "highest_NQR_line_MHz": 1.93}, "Al2": {"Vzz_1e21_V_per_m2": -1.55, "asymmetry": 0.0, "Vzz_axis": "along c", "isotope": "27Al", "quadrupole_coupling_size_MHz": 5.49, "highest_NQR_line_MHz": 1.65}, "Al3": {"Vzz_1e21_V_per_m2": -0.1, "asymmetry": 0.96, "Vzz_axis": "at right angles to c", "isotope": "27Al", "quadrupole_coupling_size_MHz": 0.337, "highest_NQR_line_MHz": 0.09}}}, "structure": {"cell": {"a": 4.466, "c": 11.251}, "sites": [["Ba", "2g", 0, 0.5, 0.2468], ["Zn", "1a", 0, 0, 0], ["Zn", "2g", 0, 0.5, 0.6309], ["Ga", "1b", 0.5, 0.5, 0], ["Al", "1c", 0.5, 0.5, 0.5], ["Al", "1d", 0, 0, 0.5], ["Al", "2g", 0, 0.5, 0.8718]], "relaxed_in": "r²SCAN", "starting_structure": "a calculated one from the Alexandria database"}, "ground_state": {"method": "r²SCAN", "program": "dft", "energy_above_hull_meV_per_atom": 34, "magnetic_order": "none"}, "notes_on_the_results": {"notes": ["At Al3, a coarser mesh of k-points changes the gradient by 35%.", "By Löwdin's projections, Al1's p orbital along the axis of Vzz holds 0.96 electrons, and the two across it 0.78 each on average; Al2's p orbital along the axis of Vzz holds 0.95 electrons, and the two across it 0.78 each on average; Al3's p orbital along the axis of Vzz holds 0.88 electrons, and the two across it 0.77 each on average. These counts move charge from anions to cations, so they compare only between sites with like neighbours, and to about 0.03 electron. In our tests an imbalance of under 0.2 electron followed the gradient poorly.", "At Ba, Zn1, Zn2 and Ga, a coarser mesh of k-points may change the gradient by up to a quarter, or by 0.04 × 10²¹ V/m² where it is small.", "Where the asymmetry is near 1, Vzz's sign and axis say little."]}, "run_times": {"this_property": ["r²SCAN single point with electric field gradients (10 atoms, 1,690 k-points): 35 s on 16 vCPUs (Intel Xeon).", "r²SCAN single point with electric field gradients (10 atoms, 784 k-points): 46 s on 4 vCPUs (Intel Xeon).", "r²SCAN single point (10 atoms, 384 k-points): 47 s on 4 vCPUs (Intel Xeon).", "Together these used 16 vCPU-minutes."]}}